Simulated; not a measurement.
{"formula": "EuZnSn", "space_group": "Pnma", "property": "magnetic moments under pressure", "method": {"name": "r²SCAN, from cells of slightly less and more volume with the shape and atoms relaxed, at 0 K", "program": "dft", "known_error": "In our tests of r²SCAN on three strongly magnetic metals, the net moment's fall with pressure was within 12% of the measured one in two of them, but three times too small in YFe₂, and in 29 crystals whose d ln m/d ln V was 1 or more, another meta-GGA found no magnetic order in half, and typically differed by a factor of two in the rest."}, "notes": ["The values leave out spin–orbit coupling.", "The remaining notes are on the crystal's structure and ground state.", "A real form can lie above another if it is made at high pressure or temperature. DFT can also misrank two forms, as r²SCAN puts rutile above anatase, and hcp Co above bcc.", "r²SCAN puts Eu's filled 4f levels too high, which narrows the gap of a compound of divalent Eu or closes it, and its volume can be 5% too small.", "r²SCAN can choose the wrong magnetic order in a metal."], "caution": "The crystal's structure or ground state is in some doubt; see the notes after the results.", "values": {"log_moment_slope_with_log_volume": -0.03, "hydrostatic_bulk_modulus_GPa": 49.7}, "structure": {"cell": {"a": 7.793, "b": 4.737, "c": 8.072}, "sites": [["Eu", "4c", 0.0031, 0.25, 0.2136], ["Zn", "4c", 0.3203, 0.25, 0.9168], ["Sn", "4c", 0.2113, 0.25, 0.5904]], "relaxed_in": "r²SCAN", "starting_structure": "a calculated one from the Materials Project"}, "ground_state": {"method": "r²SCAN", "program": "dft", "energy_above_hull_meV_per_atom": 8, "magnetic_order": "ferromagnetic"}, "notes_on_the_results": {"notes": ["With 2% less and more volume (steps of 0.02 in ln V), and the shape and atoms relaxed, in the same magnetic order, the pressure changes by +1.04 and −0.95 GPa, which is a bulk modulus of 49.7 GPa. Each 1% of volume changes a by 0.49%, b by 0.24% and c by 0.27%.", "The integral of the spin density's size, which is 2.41 μB per atom, changes by +0.07% when squeezed and by −0.06% when stretched, so d ln m/d ln V is −0.03. The net moment changes by +0.003 and −0.003 μB per formula unit.", "The remaining notes are on the crystal's structure and ground state.", "The crystal lies 8 meV per atom above another structure of this formula, one built by analogy with a form of CaZnSn, in space group P6_3mc.", "Spin–orbit coupling takes the ground state's density of states at the Fermi level from 0.30 to 0.48 per eV per atom."]}, "run_times": {"this_property": ["r²SCAN relaxation in a fixed cell, 6 runs (12 atoms, 300 k-points, spin-polarised): from 22 s (1 step) to 43 s (3 steps) on 16 vCPUs (AMD EPYC), summing to 3.5 min."]}}